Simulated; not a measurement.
{"series": "Loss of SiMe3 from Te(SiMe3)Z as a radical, in the gas", "what_changes": "the ligand Z, which stays", "about": "These values are gathered from the members' own records, and the series may have further members that aren't given here. A pair of members is compared in the methods that have both. The methods disagree on it if two put it in opposite orders, each by more than any stated margin, and it's otherwise too close to tell if one is within that margin. Signs are counted likewise. A percentage is null where the mean size is within the margin. Agreement between methods doesn't show that they're right.", "quantities": [{"quantity": "the reaction's enthalpy at 298 K, in kJ/mol", "methods_and_checks": ["Single points, in Gaussian bases, on PBE0-D3(BJ) structures, with shared vibrational and spin–orbit terms. CCSD(T) is in a triple-zeta basis, with MP2's correction to quadruple zeta. A member may never have been made. The check that follows covers only the members that are marked as within it. On 36 measured main-group bond enthalpies (nearly all to H, halogens or alkyls, and none of them to Ga or In), ωB97M-V is off by a mean of 10 kJ/mol (3.1%), and passes the marks that were set beforehand."], "members": [{"member": "TeH(SiMe3) (Z = H)", "note": "It's within the check. TeH has a degenerate ground state, whose spin–orbit lowering (about 22 kJ/mol to first order) is treated only roughly, and may be missed in part or wholly. Every method shares that error.", "ωB97M-V": 284.6, "PBE0-D3(BJ)": 280.0, "r²SCAN-D4": 269.7, "ωB97M(2)": 290.8, "CCSD(T)": 285.5}, {"member": "TeMe(SiMe3) (Z = Me)", "note": "It's within the check. TeMe has a degenerate ground state, whose spin–orbit lowering (about 22 kJ/mol to first order) is treated only roughly, and may be missed in part or wholly. Every method shares that error.", "ωB97M-V": 276.4, "PBE0-D3(BJ)": 271.1, "r²SCAN-D4": 260.2, "ωB97M(2)": 282.9, "CCSD(T)": 278.5}, {"member": "Te(SiMe3)2 (Z = SiMe3, trimethylsilyl)", "note": "It's within the check. Te(SiMe3) has a degenerate ground state, whose spin–orbit lowering (about 21 kJ/mol to first order) is treated only roughly, and may be missed in part or wholly. Every method shares that error.", "ωB97M-V": 289.1, "PBE0-D3(BJ)": 283.9, "r²SCAN-D4": 271.1, "ωB97M(2)": 295.4, "CCSD(T)": 291.4}, {"member": "Te(SiMe3)Cl (Z = Cl)", "note": "It's within the check. TeCl has a degenerate ground state, whose spin–orbit lowering (about 22 kJ/mol to first order) is treated only roughly, and may be missed in part or wholly. Every method shares that error.", "ωB97M-V": 278.3, "PBE0-D3(BJ)": 271.6, "r²SCAN-D4": 260.1, "ωB97M(2)": 283.4, "CCSD(T)": 278.8}], "agreement": {"margin": 4.0, "all methods": {"on_each_member's_sign": {"agree": 4, "disagree": 0}, "on_each_pair's_order": {"agree": 4, "disagree": 0, "too_close_to_tell": 2}}, "PBE0-D3(BJ) against ωB97M-V": {"on_each_member's_sign": {"agree": 4, "disagree": 0}, "on_each_pair's_order": {"agree": 4, "disagree": 0, "too_close_to_tell": 2}, "mean_difference": -5.45, "mean_absolute_difference_as_percent_of_the_mean_size": 1.9, "mean_absolute_difference_in_changes_between_members_as_percent_of_their_mean_size": 14.4}, "r²SCAN-D4 against ωB97M-V": {"on_each_member's_sign": {"agree": 4, "disagree": 0}, "on_each_pair's_order": {"agree": 4, "disagree": 0, "too_close_to_tell": 2}, "mean_difference": -16.8, "mean_absolute_difference_as_percent_of_the_mean_size": 6.0, "mean_absolute_difference_in_changes_between_members_as_percent_of_their_mean_size": 26.4}, "ωB97M(2) against ωB97M-V": {"on_each_member's_sign": {"agree": 4, "disagree": 0}, "on_each_pair's_order": {"agree": 5, "disagree": 0, "too_close_to_tell": 1}, "mean_difference": 6.02, "mean_absolute_difference_as_percent_of_the_mean_size": 2.1, "mean_absolute_difference_in_changes_between_members_as_percent_of_their_mean_size": 9.7}, "CCSD(T) against ωB97M-V": {"on_each_member's_sign": {"agree": 4, "disagree": 0}, "on_each_pair's_order": {"agree": 5, "disagree": 0, "too_close_to_tell": 1}, "mean_difference": 1.45, "mean_absolute_difference_as_percent_of_the_mean_size": 0.5, "mean_absolute_difference_in_changes_between_members_as_percent_of_their_mean_size": 14.9}}}, {"quantity": "the length of the bond that breaks, in Å", "methods_and_checks": ["Relaxed in PBE0-D3(BJ), in the DFT code. On 33 measured gas-phase bond lengths, PBE0-D3(BJ) is off by a mean of 0.009 Å (0.5%), and passes the marks that were set beforehand."], "members": [{"member": "TeH(SiMe3) (Z = H)", "PBE0-D3(BJ)": 2.519}, {"member": "TeMe(SiMe3) (Z = Me)", "PBE0-D3(BJ)": 2.508}, {"member": "Te(SiMe3)2 (Z = SiMe3, trimethylsilyl)", "PBE0-D3(BJ)": 2.511}, {"member": "Te(SiMe3)Cl (Z = Cl)", "PBE0-D3(BJ)": 2.529}]}]}